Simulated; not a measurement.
{"formula": "Sr3Ga3SbSi2O14", "space_group": "P321", "property": "point defect", "of": {"defect": "Sn on Ga's site"}, "method": {"name": "HSE06 supercell at one k-point, with the atoms held where r²SCAN left them after a search in PBEsol, and corrected for its size", "program": "VASP 6.6.1, with our DFT code for the band gap and the permittivities, and pydefect 0.10.1 for the correction"}, "notes": ["Charges from +1 to −1 were calculated, in a supercell of 69 atoms whose images lie 9.7 Å apart. There, at one mean-value k-point, away from Γ, VASP relaxed twelve defect structures with PBEsol, and then, with r²SCAN, the best at each charge that the defect held. A relaxation stops, often at its first step in the second functional, once it is predicted to gain under 4 meV more in the first or 8 meV in the second, and that gain is counted. One that runs out of steps may have up to 50 meV left. The size correction (after Kumagai and Oba) uses a static permittivity of 10.7 to 16.2 by axis.", "VASP then ran HSE06 on three of the defect's structures and on the perfect cell, with the atoms held. Those are the states that were stable in r²SCAN or might become so, and the hybrid hasn't tested any other charge. The valence-band top is the perfect cell's highest level, moved by r²SCAN's step from its k-point to the true top, and the gap of 5.5 eV is HSE06's by our DFT code. These values leave out spin–orbit coupling, which hardly changes the ground state's gap.", "Only the nearest neighbours are listed, so longer bonds may be left out.", "The remaining notes are on the crystal's structure and ground state.", "The gap in r²SCAN is typically 20 to 30% too narrow, by our tests."], "caution": "Some of these results are doubtful; see the notes after them.", "structure": {"cell": {"a": 8.286, "c": 5.091}, "sites": [["Sr", "3e", 0.4324, 0, 0], ["Ga", "3f", 0.7493, 0, 0.5], ["Sb", "1a", 0, 0, 0], ["Si", "2d", "1/3", "2/3", 0.4674], ["O", "2d", "1/3", "2/3", 0.7812], ["O", "6g", 0.094, 0.2223, 0.7711], ["O", "6g", 0.1681, 0.6952, 0.3348]], "relaxed_in": "r²SCAN", "starting_structure": "a calculated one from the Materials Cloud three-dimensional crystals database, as copied in the data set Massive Atomic Diversity"}, "values": {"host_band_gap_eV": 5.51, "stable_charges": null, "transition_levels": [{"charges": "+1/-1", "above_valence_band_eV": null, "below_conduction_band_eV": null}]}, "ground_state": {"method": "r²SCAN", "program": "our DFT code", "energy_above_hull_meV_per_atom": 0, "magnetic_order": "none"}, "notes_on_the_results": {"notes": ["As the Fermi level rises through the gap, the defect's charge seems to go from +1 to −1. (+1/−1) isn't settled: at a charge of 0, the study in r²SCAN, with self-interaction taken out, traps its electron, and the hybrid binds it less than that study does, and by under 0.6 eV if at all, on a structure from that study. Whatever that state's energy, the charges +1 and −1 cross 4.64 eV above the valence-band top and 0.87 eV below the conduction-band bottom, so the donor level is at least that deep. The charge of −1 may not be stable at all, since the state at a charge of 0 may lie lower.", "Counting from the valence-band top, the study from r²SCAN's energies, in the same gap, has (+1/0) at 4.40 eV; (0/−1) unsettled at 4.71 eV. That study's energy at a charge of 0 isn't plain r²SCAN's, whose self-interaction tends to spread a carrier. The trapped electron's energy is taken from its orbital, as calculated in the same structure without that carrier. Not all of that study's levels are settled.", "At a charge of +1, it has 6 O at 1.96 to 2.35 Å, where Ga had 4 O at 1.83 to 1.86 Å. At a charge of −1, it has 6 O at 1.97 to 2.32 Å, where Ga had 4 O at 1.83 to 1.86 Å, and one O atom has moved 1.0 Å off its site.", "With self-interaction taken out, the study in r²SCAN traps an electron 1.11 eV from the conduction-band bottom, at a charge of 0. Methods can differ by half an eV or more on such a carrier, even on one structure.", "These further numbers aren't settled. A state at a charge of 0 isn't counted, since a carrier is bound less than in r²SCAN with its self-interaction taken out. If it is counted, then by HSE06's own states, at +1, 0 and −1, the metastable (+1/0) lies 0.38 eV below the conduction-band bottom.", "HSE06 often makes so wide a gap too narrow, by a few tenths of an eV or, in the widest, by over 2 eV, so levels may lie further from one edge or both than is given, and one just inside the true gap may be missed."], "on_the_method": {"known_error": "Twenty donors' levels were 0.13 eV from measured ones on average, but the eight deeper than 0.1 eV were 0.3 off and the worst 1.2."}}, "run_times": {"this_property": ["Our DFT code, r²SCAN single point (23 atoms, 36 k-points): 17 s on 4 vCPUs (AMD EPYC).", "Our DFT code, HSE06 single point with band energies (23 atoms, 36 k-points, bands at 2 k-points): 90 s on 16 vCPUs (AMD EPYC).", "Our DFT code, r²SCAN single point with band energies (23 atoms, 72 k-points, bands at 4 k-points): 17 s on 4 vCPUs (AMD EPYC).", "Our DFT code, r²SCAN DFPT Γ-point phonons, permittivity and Born charges with their ground state (23 atoms, 36 k-points, further k-points of its own for the field's response): 61 s on 16 vCPUs (AMD EPYC).", "pydefect, finite-size charge corrections, 19 runs: 2 to 3 s each on 4 vCPUs, summing to 41 s.", "Its runs, timed or not, include those on the perfect crystal, and the semilocal search for the defect's structures."]}}